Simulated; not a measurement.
{"formula": "Tl3NpSb2Se6", "space_group": "C2/m", "property": "Bader charges", "method": {"name": "r²SCAN+rVV10, with Bader's analysis of the density", "program": "our DFT code", "known_error": "In our tests on over 100 crystals, our DFT code's and VASP's mean charges of an element differed by 0.01 e in the median, and by about 0.3 e at most, in perchlorates, where our DFT code's match a calculation with all the electrons."}, "notes": ["A Bader charge is not an oxidation state: in a salt it's usually smaller, and in an alloy it also counts how the atoms share the space.", "Our own script averages the atoms' charges, and gives any maximum of the density on a bond between two like atoms of a non-metal or metalloid to those atoms.", "The values leave out spin–orbit coupling.", "The remaining notes are on the crystal's structure and ground state.", "A partly filled 5f shell has several states in r²SCAN, and a calculation can end in one that is up to 0.1 eV per atom above the lowest, with another gap and another ranking of the magnetic orders.", "The ground state's moments on neptunium are the spins alone, without the orbital moments that spin–orbit coupling brings. The real moments on neptunium, and their order, may be quite different, or they may vanish.", "r²SCAN puts the filled 5f levels of neptunium too high and the empty ones too low, so the real gap may be much wider than r²SCAN's.", "The ground state's band edges weren't searched for again with spin–orbit coupling, so its gap with that may be too wide. The ground state's two gaps alone don't show whether spin–orbit coupling has inverted the bands.", "With spin–orbit coupling a gap in r²SCAN+rVV10 is usually too narrow, unless the bands are inverted, so it needn't be nearer the real one than the gap without.", "r²SCAN+rVV10 can choose the wrong magnetic order, or give one to a crystal that really has none."], "structure": {"cell": {"a": 7.266, "b": 12.569, "c": 7.974, "beta": 107.67}, "sites": [["Tl", "2a", 0, 0, 0], ["Tl", "4g", 0, 0.3362, 0], ["Np", "2d", 0, 0.5, 0.5], ["Sb", "4h", 0, 0.1663, 0.5], ["Se", "4i", 0.2312, 0, 0.7092], ["Se", "8j", 0.2404, 0.3311, 0.7131]], "relaxed_in": "r²SCAN+rVV10", "starting_structure": "a calculated one from the Alexandria database"}, "values": {"mean_charges_e": {"Tl": 0.54, "Np": 1.77, "Sb": 1.03, "Se": -0.91}, "mean_basin_volumes_Å3": {"Tl": 30.5, "Np": 22.3, "Sb": 22.5, "Se": 31.3}}, "ground_state": {"method": "r²SCAN+rVV10", "program": "our DFT code", "energy_above_hull_meV_per_atom": 8, "magnetic_order": "antiferromagnetic"}, "run_times": {"this_property": ["Our DFT code, r²SCAN+rVV10 single point with Bader charges (24 atoms, 60 k-points, spin-polarised): 7.2 min on 16 vCPUs (Intel Xeon)."]}}